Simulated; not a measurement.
{"formula": "CoTiWO6", "space_group": "P-31c", "property": "band gap", "method": {"name": "HSE06, without phonons or spin–orbit coupling, but for the values that name the coupling", "program": "dft", "known_error": "In our tests on 44 magnetic insulators of 3d metals, HSE06 missed the measured gap, mostly an edge of absorption, by 0.7 eV on average, and was usually too wide."}, "notes": ["Excitations within a partly filled d shell can absorb light far below this gap.", "That is with the moments along c, and is only an estimate, since a magnet's band edges may be other states in the two methods.", "The remaining notes are on the crystal's structure and ground state.", "r²SCAN+U can choose the wrong magnetic order, or give one to a crystal that really has none."], "structure": {"cell": {"a": 5.055, "c": 8.893}, "sites": [["Co", "2b", 0, 0, 0], ["Ti", "2c", "1/3", "2/3", 0.25], ["W", "2d", "2/3", "1/3", 0.25], ["O", "12i", 0.0061, 0.3565, 0.6333]], "relaxed_in": "r²SCAN+U (U = 2.3 eV on Co, 1.4 eV on Ti and 3 eV on W)", "starting_structure": "a calculated one from the Alexandria database"}, "values": {"band_gap_eV": 3.6, "gap_type": "direct", "valence_top_at": "M", "conduction_bottom_at": "M", "least_direct_gap_eV": 3.6, "band_gap_with_spin_orbit_eV": 3.55, "sizes_of_the_largest_moments_within_atomic_spheres_μB": {"Co": 2.67}}, "ground_state": {"method": "r²SCAN+U", "program": "dft", "energy_above_hull_meV_per_atom": 79, "band_gap_eV": 2.87, "band_gap_with_spin_orbit_eV": 2.81, "magnetic_order": "antiferromagnetic"}, "notes_on_the_results": {"notes": ["The gap with spin–orbit coupling is HSE06's, less the 0.05 eV that the coupling takes from the gap in r²SCAN+U on this structure."]}, "run_times": {"this_property": ["HSE06 single point with band energies (18 atoms, 48 k-points, bands at 2 k-points, spin-polarised): 45 s on 16 vCPUs (AMD EPYC)."]}}